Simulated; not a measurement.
{"formula": "MgAl2SnO6", "space_group": "R3", "property": "band gap under pressure", "method": {"name": "r²SCAN, from cells of slightly less and more volume with the shape and atoms relaxed, at 0 K", "program": "dft", "known_error": "In our tests of r²SCAN on nine mostly stiff crystals without moments, the gap's dE/d ln V was on average 1.0 eV from the measured one and its dE/dP 7 meV per GPa, though a soft crystal's error per GPa can be many times that."}, "notes": ["The slopes leave out spin–orbit coupling, which can change them.", "The remaining notes are on the crystal's structure and ground state.", "The gap in r²SCAN is typically 20 to 30% too narrow, by our tests."], "structure": {"cell": {"a": 5.011, "c": 13.394}, "sites": [["Mg", "3a", 0, 0, 0], ["Al", "3a", 0, 0, 0.2129], ["Al", "3a", 0, 0, 0.7097], ["Sn", "3a", 0, 0, 0.5016], ["O", "9b", 0.049, 0.3479, 0.7794], ["O", "9b", 0.0532, 0.704, 0.279]], "relaxed_in": "r²SCAN", "starting_structure": "a calculated one from the Alexandria database"}, "values": {"gap_slope_with_pressure_meV_per_GPa": 25.1, "gap_slope_with_log_volume_eV": -5.07, "least_direct_gap_slope_with_log_volume_eV": -5.26, "hydrostatic_bulk_modulus_GPa": 202}, "ground_state": {"method": "r²SCAN", "program": "dft", "energy_above_hull_meV_per_atom": 69, "band_gap_eV": 4.13, "band_gap_with_spin_orbit_eV": 4.13, "magnetic_order": "none"}, "notes_on_the_results": {"notes": ["With 2% less and more volume (steps of 0.02 in ln V), and the shape and atoms relaxed, the pressure changes by +4.20 and −3.87 GPa, which is a bulk modulus of 202 GPa. Each 1% of volume changes a by 0.29% and c by 0.41%.", "The r²SCAN gap changes by +99 meV when squeezed and by −104 meV when stretched, so dE/d ln V is −5.07 eV and dE/dP is 25.1 meV per GPa.", "The least direct gap changes by +103 meV when squeezed and by −107 meV when stretched, so its dE/d ln V is −5.26 eV and its dE/dP is 26.1 meV per GPa."]}, "run_times": {"this_property": ["r²SCAN relaxation in a fixed cell, 5 runs (10 atoms, 432 k-points): from 10 s (2 steps) to 25 s (5 steps) on 16 vCPUs (Intel Xeon), summing to 74 s.", "r²SCAN single point with band energies, 3 runs (10 atoms, bands at 42 k-points): from 14 s (100 k-points) to 15 s (98 k-points) on 4 vCPUs (Intel Xeon), summing to 44 s.", "Together these used 23 vCPU-minutes."]}}